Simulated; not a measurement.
{"material": "amorphous Si₀.₉Tm₀.₁O₁.₉₅ on 4H-SiC", "family": "amorphous insulators on GaN and silicon carbide", "design": {"channel": "4H-SiC", "host": "Si", "guest": "Tm", "share": 0.1, "nitrogen": 0}, "what": "one cell of amorphous Si₀.₉Tm₀.₁O₁.₉₅", "formula": "Tm4O76Si35", "method": "Quenched from the melt with the learned potential PET-MAD, which also gave the vibrations, and relaxed with its cell in r²SCAN (our DFT code). The gap with vibrations is from one snapshot, so its difference from the gap at rest is noisy. A gap is at Γ. It passes over one filled level for every 20 anions, and up to as many empty ones that are spread over fewer than ten atoms. The optical permittivity is from r²SCAN in VASP.", "check_against_measurements": {"summary": "Barriers for holes were compared with 18 photoemission values from three groups, mostly of simple oxides on GaN. A change of insulator within one group's values was 0.63 eV off, against 1.03 eV for predicting no change, but among the metal oxides alone it was hardly better than predicting no change. Barriers for electrons failed the same check (1.6 eV off, no better than no change), and oxynitrides, the interface's own dipole and the other properties are unchecked.", "properties": {"barrier for holes": {"bar": "missed, with an error in a change of 0.63 eV, where 0.5 was allowed and predicting no change gives 1.03", "least_change_taken_as_resolved": "0.65 eV"}}, "failed": {"barrier for electrons": "an error in a change of 1.63 eV, against a bar of 0.50 and 1.60 for predicting no change"}}, "known_limit": "Against 12 measured cases on GaN and SiC, ten of this method's conduction edges were within about 0.8 eV, as often high as low. MgO's was about 3 eV too low, and that of an oxide of Al and Ti 1.5 eV too high. So a change in the barrier for electrons between insulators was no better than predicting none. Where our DFT code holds a lanthanide's 4f shell in the core, it uses pslibrary's PAW files with an added f projector. That projector was set by agreement with VASP, so a repeat in VASP isn't wholly independent.", "caveats": ["The learned potential treated Tm as Lu. DFT has Tm with its 4f shell in the core, so the edges leave out any 4f levels.", "By our own rule, a cell is partly crystallised if its cations' strongest Bragg peak is over half a perfect crystal's. Glassy ones have 0.15 to 0.4 of it, and some lie between.", "The hybrid's gaps of these glasses can miss those of real films by about 2 eV either way. Silica's is 9.9 eV against a measured 8.9 (Afanas'ev and Stesmans, 2000), and MgO's barriers on GaN are 2.3 eV for holes and 0.1 for electrons, against a measured 1.2 and 2.8 (Supardan and colleagues, 2019)."], "quench_ps": 13.8, "partly_crystallised": false, "density_g_cm3": 2.715, "optical_permittivity_zz": 2.211, "gap_ev": {"r2scan": 5.031, "hse06": 6.096, "dielectric_dependent_pbe0": 8.859, "dielectric_dependent_pbe0_with_vibrations": 8.592}, "cations": {"Si": {"anions_around": 4.0, "median_bond_angstrom": 1.619}, "Tm": {"anions_around": 5.5, "median_bond_angstrom": 2.171}}, "largest_force_left_ev_angstrom": 0.037, "structure_from_learned_potential": {"lattice_angstrom": [[11.975, 0.0, 0.0], [0.0, 11.975, 0.0], [0.0, 0.0, 11.975]], "sites_fractional": [["O", 0.7306, 0.9944, 0.6735], ["Si", 0.0415, 0.728, 0.0276], ["Tm", 0.3946, 0.3894, 0.661], ["O", 0.8411, 0.2927, 0.3529], ["O", 0.6898, 0.7904, 0.6424], ["O", 0.7556, 0.4525, 0.4961], ["O", 0.408, 0.0034, 0.6437], ["Si", 0.6817, 0.4783, 0.6083], ["O", 0.1466, 0.6463, 0.048], ["O", 0.0654, 0.0206, 0.2385], ["O", 0.8769, 0.8926, 0.5657], ["O", 0.9918, 0.0834, 0.5903], ["O", 0.5101, 0.5157, 0.0016], ["O", 0.7895, 0.4874, 0.6926], ["O", 0.5425, 0.7035, 0.1478], ["Si", 0.6334, 0.7177, 0.5432], ["O", 0.4818, 0.7923, 0.7452], ["O", 0.424, 0.0127, 0.195], ["O", 0.8705, 0.3905, 0.892], ["O", 0.0476, 0.9227, 0.4516], ["Si", 0.9306, 0.27, 0.9218], ["Si", 0.4181, 0.8173, 0.4234], ["Si", 0.584, 0.0134, 0.9697], ["O", 0.7436, 0.4465, 0.2745], ["Si", 0.7352, 0.3724, 0.3891], ["O", 0.3242, 0.7739, 0.505], ["Si", 0.387, 0.0561, 0.3196], ["Si", 0.7932, 0.8759, 0.669], ["Si", 0.2277, 0.5457, 0.0883], ["O", 0.06, 0.8474, 0.092], ["O", 0.7436, 0.7835, 0.0936], ["O", 0.861, 0.6157, 0.8548], ["O", 0.0864, 0.1589, 0.4127], ["O", 0.2066, 0.9094, 0.6379], ["O", 0.6694, 0.9967, 0.8698], ["Si", 0.1061, 0.8932, 0.2106], ["O", 0.5688, 0.9019, 0.0438], ["O", 0.0706, 0.2869, 0.5892], ["O", 0.8479, 0.8415, 0.7889], ["Si", 0.9449, 0.9919, 0.504], ["O", 0.5896, 0.3802, 0.6232], ["Si", 0.809, 0.4937, 0.8313], ["O", 0.9474, 0.3905, 0.1786], ["O", 0.466, 0.024, 0.8947], ["Si", 0.8308, 0.3513, 0.2271], ["O", 0.2645, 0.1106, 0.3064], ["O", 0.3262, 0.6046, 0.1656], ["O", 0.8159, 0.6645, 0.2558], ["Si", 0.5921, 0.1663, 0.4175], ["Si", 0.2779, 0.0242, 0.6649], ["Si", 0.6315, 0.5671, 0.9748], ["Si", 0.3299, 0.9896, 0.8932], ["O", 0.6245, 0.2968, 0.3936], ["O", 0.7299, 0.5658, 0.0713], ["O", 0.3725, 0.8106, 0.0945], ["Si", 0.4004, 0.527, 0.9191], ["O", 0.4674, 0.1524, 0.3691], ["Si", 0.3659, 0.7532, 0.7987], ["Si", 0.9264, 0.7258, 0.8032], ["O", 0.1231, 0.732, 0.5263], ["O", 0.2455, 0.4168, 0.5906], ["O", 0.6799, 0.4958, 0.8715], ["O", 0.4022, 0.9491, 0.4013], ["O", 0.4112, 0.7474, 0.309], ["O", 0.2723, 0.712, 0.7059], ["Si", 0.5859, 0.2404, 0.6606], ["Si", 0.7815, 0.0135, 0.3143], ["O", 0.6655, 0.0699, 0.3563], ["O", 0.2921, 0.4846, 0.9876], ["O", 0.8739, 0.0502, 0.405], ["O", 0.0569, 0.4795, 0.4751], ["O", 0.314, 0.86, 0.8652], ["Tm", 0.5516, 0.9477, 0.7214], ["O", 0.0417, 0.4789, 0.6835], ["Si", 0.2291, 0.7822, 0.5987], ["O", 0.0207, 0.7552, 0.8968], ["Si", 0.1312, 0.1309, 0.29], ["O", 0.0852, 0.79, 0.2974], ["O", 0.9305, 0.7249, 0.4287], ["Tm", 0.7972, 0.1071, 0.797], ["O", 0.3793, 0.6575, 0.8917], ["O", 0.9582, 0.7013, 0.6783], ["O", 0.1085, 0.2357, 0.2066], ["O", 0.2385, 0.908, 0.215], ["O", 0.6317, 0.1134, 0.0494], ["Si", 0.4096, 0.711, 0.1794], ["O", 0.7552, 0.2725, 0.1483], ["O", 0.6056, 0.1587, 0.5516], ["Si", 0.8072, 0.6664, 0.122], ["O", 0.216, 0.1201, 0.5914], ["Si", 0.0662, 0.341, 0.1328], ["O", 0.8359, 0.1734, 0.9826], ["O", 0.4584, 0.2329, 0.6952], ["O", 0.4158, 0.459, 0.8083], ["O", 0.2901, 0.0069, 0.021], ["O", 0.7997, 0.0588, 0.1859], ["Si", 0.3348, 0.9357, 0.1269], ["Si", 0.7559, 0.1504, 0.0929], ["Si", 0.1112, 0.4179, 0.5837], ["Si", 0.0953, 0.1652, 0.5482], ["O", 0.2648, 0.0593, 0.7989], ["Si", 0.051, 0.7901, 0.4282], ["O", 0.7238, 0.6976, 0.4463], ["O", 0.9324, 0.6644, 0.0758], ["O", 0.609, 0.5923, 0.5926], ["O", 0.0326, 0.2948, 0.0082], ["O", 0.948, 0.1985, 0.8128], ["O", 0.1538, 0.4439, 0.1411], ["Tm", 0.9427, 0.5646, 0.5732], ["Si", 0.6136, 0.7764, 0.0561], ["O", 0.6139, 0.6997, 0.9441], ["O", 0.5344, 0.7905, 0.49], ["Si", 0.813, 0.7478, 0.3594], ["O", 0.7849, 0.8759, 0.3217], ["O", 0.6843, 0.2231, 0.7472]]}, "structure_after_r2scan": {"lattice_angstrom": [[12.093, -0.33, -0.748], [-0.33, 11.793, 0.243], [-0.748, 0.243, 12.387]], "sites_fractional": [["O", 0.7295, 0.9806, 0.6854], ["Si", 0.0266, 0.7176, 0.0484], ["Tm", 0.4033, 0.411, 0.6874], ["O", 0.8598, 0.292, 0.3771], ["O", 0.7238, 0.7689, 0.6229], ["O", 0.7757, 0.4494, 0.5124], ["O", 0.4187, 0.0096, 0.6414], ["Si", 0.6912, 0.4672, 0.6051], ["O", 0.1414, 0.6558, 0.0863], ["O", 0.0634, 0.0176, 0.2378], ["O", 0.8875, 0.9141, 0.583], ["O", 0.0167, 0.1012, 0.5775], ["O", 0.4901, 0.5, 0.0024], ["O", 0.7738, 0.4802, 0.7158], ["O", 0.5518, 0.708, 0.1658], ["Si", 0.6398, 0.7079, 0.5303], ["O", 0.5013, 0.7915, 0.7435], ["O", 0.4035, 0.0182, 0.1822], ["O", 0.8309, 0.405, 0.9202], ["O", 0.0385, 0.9311, 0.4529], ["Si", 0.9011, 0.2902, 0.9403], ["Si", 0.4232, 0.8172, 0.4197], ["Si", 0.5864, 0.0137, 0.9776], ["O", 0.7777, 0.4525, 0.291], ["Si", 0.7613, 0.3753, 0.4017], ["O", 0.3119, 0.7853, 0.4741], ["Si", 0.3904, 0.0563, 0.3046], ["Si", 0.8032, 0.8751, 0.6691], ["Si", 0.2296, 0.5557, 0.0953], ["O", 0.0238, 0.8416, 0.1014], ["O", 0.745, 0.7817, 0.0855], ["O", 0.8327, 0.6287, 0.8637], ["O", 0.1005, 0.166, 0.3997], ["O", 0.219, 0.9108, 0.61], ["O", 0.6741, 0.9917, 0.8949], ["Si", 0.0947, 0.892, 0.2086], ["O", 0.5724, 0.9063, 0.0603], ["O", 0.1085, 0.3034, 0.5652], ["O", 0.8639, 0.8431, 0.7896], ["Si", 0.9516, 0.0026, 0.5074], ["O", 0.6026, 0.3633, 0.6173], ["Si", 0.7735, 0.5054, 0.8444], ["O", 0.9708, 0.3837, 0.2105], ["O", 0.4695, 0.0147, 0.8938], ["Si", 0.8537, 0.3523, 0.2527], ["O", 0.2662, 0.0937, 0.3111], ["O", 0.3423, 0.5951, 0.1735], ["O", 0.8094, 0.6714, 0.2545], ["Si", 0.5933, 0.172, 0.4059], ["Si", 0.2912, 0.0254, 0.652], ["Si", 0.6046, 0.5668, 0.9774], ["Si", 0.3377, 0.9613, 0.8801], ["O", 0.6456, 0.3011, 0.393], ["O", 0.7105, 0.5617, 0.074], ["O", 0.3727, 0.8051, 0.1037], ["Si", 0.3741, 0.5031, 0.9163], ["O", 0.4728, 0.1651, 0.3354], ["Si", 0.3872, 0.7372, 0.7785], ["Si", 0.923, 0.7203, 0.8161], ["O", 0.1139, 0.7334, 0.5231], ["O", 0.2784, 0.4512, 0.5724], ["O", 0.645, 0.5129, 0.8699], ["O", 0.4268, 0.9515, 0.3884], ["O", 0.4232, 0.7443, 0.3136], ["O", 0.2928, 0.7114, 0.6748], ["Si", 0.561, 0.2266, 0.6399], ["Si", 0.7697, 0.0191, 0.318], ["O", 0.6625, 0.0748, 0.3576], ["O", 0.2695, 0.5279, 0.9804], ["O", 0.8704, 0.0548, 0.4079], ["O", 0.0684, 0.5014, 0.4643], ["O", 0.3384, 0.8275, 0.856], ["Tm", 0.56, 0.9592, 0.7339], ["O", 0.0962, 0.4915, 0.6676], ["Si", 0.239, 0.7859, 0.5742], ["O", 0.0173, 0.7385, 0.919], ["Si", 0.1383, 0.1277, 0.2883], ["O", 0.0791, 0.7985, 0.307], ["O", 0.915, 0.7389, 0.4304], ["Tm", 0.7856, 0.1022, 0.8126], ["O", 0.398, 0.6109, 0.8329], ["O", 0.9599, 0.6836, 0.7064], ["O", 0.1217, 0.2307, 0.1991], ["O", 0.2223, 0.899, 0.1873], ["O", 0.6255, 0.1263, 0.0473], ["Si", 0.4223, 0.709, 0.1903], ["O", 0.7696, 0.2816, 0.1639], ["O", 0.5833, 0.1553, 0.5343], ["Si", 0.7994, 0.6612, 0.1245], ["O", 0.2353, 0.1287, 0.5812], ["Si", 0.0699, 0.3449, 0.1439], ["O", 0.8239, 0.1832, 0.9988], ["O", 0.4379, 0.2461, 0.6619], ["O", 0.3595, 0.3956, 0.843], ["O", 0.2866, 0.9765, 0.9927], ["O", 0.7877, 0.0649, 0.195], ["Si", 0.3214, 0.9261, 0.1142], ["Si", 0.7512, 0.1631, 0.1029], ["Si", 0.1441, 0.4392, 0.5638], ["Si", 0.1185, 0.1786, 0.5311], ["O", 0.2731, 0.0322, 0.7812], ["Si", 0.0387, 0.8007, 0.4249], ["O", 0.7011, 0.6944, 0.4231], ["O", 0.9203, 0.6436, 0.0882], ["O", 0.6162, 0.5772, 0.5747], ["O", 0.0122, 0.3185, 0.022], ["O", 0.9107, 0.2318, 0.8296], ["O", 0.1674, 0.443, 0.1435], ["Tm", 0.9828, 0.5839, 0.5754], ["Si", 0.6097, 0.7774, 0.0679], ["O", 0.5786, 0.702, 0.9609], ["O", 0.5317, 0.7819, 0.5026], ["Si", 0.7944, 0.7498, 0.3524], ["O", 0.7639, 0.8799, 0.3187], ["O", 0.6371, 0.1684, 0.7406]]}, "run_times": ["r²SCAN and HSE06 on the channel's crystal in our DFT code (8 atoms): 8 s on 16 vCPUs (Intel Xeon).", "melt, quench and vibrations of the glass with PET-MAD, 6 runs (115 atoms): 1,721 to 2,718 s each on 4 vCPUs (AMD EPYC).", "r²SCAN relaxation of the glass in our DFT code, 6 runs (115 atoms): 211 to 540 s each on 16 vCPUs (Intel Xeon).", "levels of the glass in our DFT code, once with HSE06 and twice with dielectric-dependent PBE0, 6 runs (115 atoms): 293 to 575 s each on 16 vCPUs (Intel Xeon).", "melt and quench of the insulator on the channel with PET-MAD, 10 runs (286 atoms): 1,356 to 2,663 s each on 16 vCPUs (AMD EPYC).", "r²SCAN relaxation of the stack in our DFT code, 10 runs (382 atoms): 235 to 576 s each on 16 vCPUs (Intel Xeon)."]}